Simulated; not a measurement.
{"title": "The binding of Ti–C pairs in Cu", "host": {"structure": "face-centred cubic", "space_group": "Fm-3m (225)", "sites_in_the_supercell": 108, "its_shortest_side_Å": 10.7}, "method": "Plane-wave PAW DFT in VASP 6.6.1, at 0 K and with no zero-point energy, in one periodic supercell of the ideal crystal. The learned potential PET-MAD proposed starts, and r²SCAN relaxed them. PBEsol and RPBE are single points on those structures, scaled to each one's own volume, and might themselves prefer others. All three share r²SCAN's corrections for a denser k-mesh and for elastic images. Relaxations were at a fixed lattice, at 420 eV on a 2×2×2 shifted mesh. The pairs' began shaken, and any symmetry that they nearly ended with was then made exact. The guests' values are from final single points at 500 eV, on a 4×4×4 shifted mesh, with Gaussian smearing of 0.2 eV extrapolated to none. The denser mesh is 6×6×6 shifted, with r²SCAN's density held, so VASP warns of its stress and forces, which aren't used. The potential relaxed 33 placings of the pair, and r²SCAN 2 of those: the nearest few, and the potential's lowest. So a lower form, or a bound one further apart, can have been missed. Sites are compared without the correction for images, with a replaced atom going to the bulk. Alone, Ti was relaxed with spin. No lone moment over 0.15 μB lasted, and the pairs ran without spin. A run with spin began with a few cycles of PBEsol+U, which aren't meant to converge, so that its moments started full. No value has a U.", "definitions": "A binding energy is the total energy of the two lone guests' cells, less that of the pair's cell and the perfect one, so it's positive where they attract. It's corrected for each cell's elastic energy with its periodic images, by point dipoles in an anisotropic continuum, from r²SCAN's stresses and stiffness in all three methods. Each guest is on the site that r²SCAN found lowest for it alone, of those listed as tried, and may shift in a pair. Only the lowest place of each sort is given, and another, such as a second kind of void, can lie within 0.03 eV. The host lacks only the atoms that the guests replace. No further vacancy, antisite or third guest takes part, and nothing precipitates, though any of those may lie far lower. Spins are collinear, with no spin–orbit coupling. A relaxation volume is that by which the free crystal would swell, and a moment is that in the atom's own sphere. A guest's neighbours are the host's atoms up to 0.35 Å beyond its nearest. A lone guest's offset of under 0.1 Å from its site may only be left from a shaken start.", "lab_check": "Pairs of a substitutional and an interstitial guest missed our mark against measurements. For O with Ti, V and Ta in Nb, r²SCAN binds too weakly by 0.19, 0.14 and 0.24 eV (27, 25 and 80%), so its mean error is 37% of their mean binding, where the mark was 30%. The signs and the order are right. Those measurements (Lauf and Altstetter, Acta Metall. 27, 1979) rest on a model of trapping in alloys of a few per cent. No other host, and no interstitial but O, was checked.", "known_errors": "The cell's size is probably the largest error. Going from 108 to 256 atoms moved r²SCAN's binding energy of the closest pair by 0.004 eV (2%) for Al–Al in Cu and 0.005 (10%) for Cu–Cu in Al, but by 0.08 (48%) for Ti–O in Al, whose greatest fell by 0.06 (60%). So one of under about 0.1 eV may be the cell's, even where the methods agree. Relaxing at the coarser settings can leave 0.02 eV, which is 20% of a weak binding of 0.1 eV. In five cases, denser meshes moved r²SCAN's by up to 0.024 eV (at most 14% of a case's largest), and the other two methods', with the shared correction, by up to 0.04 (at most 42%). In two, a higher cutoff with harder datasets moved them by up to 0.008 eV (5%). Those tests moved a lone guest's relaxation volume by up to 1.3 Å³ (20%). A harder search with the same potential, from another seed, found no lower pair in 6 of 6 cases. All these tests were in Al or Cu, but for one of the self-consistent mesh in Mo. Halving the smearing moves a binding energy by 0.005 eV on average (5% of a weak one), and by up to 0.025. No second code has repeated these values.", "host's_volume_per_atom_Å³": {"r²SCAN": 11.39, "PBEsol": 11.31, "RPBE": 12.41}, "lone_guests_in_r²SCAN": {"Ti": {"site": "in place of Cu", "neighbours_Å": "12 Cu at 2.57", "off_its_site_Å": 0.0, "Bader_charge": 1.39, "moment_μB": 0.0, "relaxation_volume_Å³": 5.2, "principal_elastic_dipoles_eV": [5.3, 5.3, 5.3]}, "C": {"site": "between the sites", "other_sites_tried_eV_above_it": {"off-centre in a vacancy of Cu": 0.98}, "neighbours_Å": "6 Cu at 1.91", "Bader_charge": -0.93, "relaxation_volume_Å³": 9.6, "principal_elastic_dipoles_eV": [9.8, 9.8, 9.8]}}, "pairs": [{"distance_Å": 1.93, "binding_energy_eV": {"r²SCAN": 0.839, "PBEsol": 0.773, "RPBE": 0.866}, "of_which_the_corrections_eV": {"for_images": 0.023, "to_the_densest_mesh": -0.043}, "r²SCAN": {"shared_neighbours": 4, "host's_largest_move_Å": 0.15, "Ti": {"neighbours_Å": "4 Cu at 2.53, 4 Cu at 2.60, 4 Cu at 2.74", "off_its_site_Å": 0.13, "Bader_charge": 1.44}, "C": {"neighbours_Å": "1 Cu at 1.91, 4 Cu at 1.93", "Bader_charge": -1.13}}}, {"distance_Å": 4.08, "binding_energy_eV": {"r²SCAN": -0.005, "PBEsol": -0.011, "RPBE": 0.009}, "of_which_the_corrections_eV": {"for_images": 0.02, "to_the_densest_mesh": -0.018}, "r²SCAN": {"shared_neighbours": 1, "change_in_relaxation_volume_Å³": 0.3, "host's_largest_move_Å": 0.15, "Ti": {"neighbours_Å": "1 Cu at 2.54, 1 Cu at 2.55, 2 Cu at 2.56, 3 Cu at 2.57, 3 Cu at 2.58, 2 Cu at 2.59", "off_its_site_Å": 0.03, "Bader_charge": 1.39}, "C": {"neighbours_Å": "1 Cu at 1.89, 1 Cu at 1.90, 3 Cu at 1.91, 1 Cu at 1.92", "Bader_charge": -0.94}}}], "greatest_binding_energy_of_these_eV": {"r²SCAN": 0.839, "PBEsol": 0.773, "RPBE": 0.866}, "the_methods'_agreement": {"the_closest_form": "attracts in r²SCAN, PBEsol and RPBE", "each_method's_lowest_form": "attracts in r²SCAN, PBEsol and RPBE", "methods_that_prefer_another_form_than_r²SCAN's_by_over_0.02_eV": "none"}, "pairing_constant": {"about": "The number of pairs over the product of the lone guests' numbers, all three counted per host atom, in a dilute solution at equilibrium. It's summed over the listed forms that bind, each by its number of orientations, and has no vibrational or magnetic entropy, so it's good only to an order of magnitude at best. It's less sure where a lone guest rattles on its site, as F does in Cu, whose 24 orientations could as well count as one. The guests may not move fast enough to reach it.", "log10_at_100_°C": {"r²SCAN": 12.1, "PBEsol": 11.2, "RPBE": 12.5}, "log10_at_400_°C": {"r²SCAN": 7.1, "PBEsol": 6.6, "RPBE": 7.3}}, "atoms_near_r²SCAN's_lowest_pair_Å": "Ti 0.00 0.00 0.00; C 0.00 0.00 1.93; Cu 0.00 0.00 3.84; Cu 1.93 0.00 1.95; Cu -1.93 0.00 1.95; Cu 0.00 1.93 1.95; Cu 0.00 -1.93 1.95; Cu 1.86 0.00 -1.71; Cu -1.86 0.00 -1.71; Cu 0.00 1.86 -1.71; Cu 0.00 -1.86 -1.71; Cu 1.84 1.84 0.10; Cu -1.84 1.84 0.10; Cu 1.84 -1.84 0.10; Cu -1.84 -1.84 0.10; Cu 1.81 1.81 3.74; Cu -1.81 1.81 3.74; Cu 1.81 -1.81 3.74; Cu -1.81 -1.81 3.74", "run_times": ["a reference's energy against its size, by r²SCAN in VASP (1 atoms): 138 s on 32 vCPUs (AMD EPYC).", "a reference's energy against its size, by PBEsol in VASP (1 atoms): 50 s on 32 vCPUs (AMD EPYC).", "a reference's energy against its size, by RPBE in VASP (1 atoms): 55 s on 32 vCPUs (AMD EPYC).", "a relaxation by r²SCAN at the quick settings, in VASP, 8 runs (108 to 109 atoms): 539 to 2,123 s each on 32 vCPUs (AMD EPYC, Intel Xeon).", "the strained host, for its stiffness, by r²SCAN in VASP, 6 runs (1 atoms): 391 to 592 s each on 32 vCPUs (AMD EPYC).", "tests of the perfect cell for a distortion and a moment, by r²SCAN in VASP (108 atoms): 4,659 s on 32 vCPUs (AMD EPYC).", "a single point by r²SCAN at the final settings, and on a denser mesh with its density held, in VASP, 6 runs (108 to 109 atoms): 1,331 to 7,447 s each on 32 vCPUs (AMD EPYC, Intel Xeon).", "a search with the learned potential PET-MAD, 6 runs: 57 to 161 s each on 8 vCPUs (AMD EPYC, Intel Xeon).", "a single point by PBEsol at the final settings, in VASP, 5 runs (108 to 109 atoms): 366 to 2,089 s each on 32 vCPUs (AMD EPYC, Intel Xeon).", "a single point by RPBE at the final settings, in VASP, 5 runs (108 to 109 atoms): 449 to 1,373 s each on 32 vCPUs (AMD EPYC, Intel Xeon)."]}